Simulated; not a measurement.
{"formula": "Sc4GaSiO", "space_group": "Cmcm", "property": "plasma frequency and Fermi velocity", "method": {"name": "r²SCAN", "program": "The DFT code and BoltzTraP2 26.3.1", "known_error": "In our tests on 28 metals, its plasma frequencies missed the measured ones by 13% in the median and were mostly too high, most of all in the magnets Fe and FeSn, at 1.7 and 2.6 times the measured."}, "notes": ["BoltzTraP2 interpolated the bands from 2555 irreducible k-points. The sums over the Fermi surface are at 300 K, without spin–orbit coupling. The plasma frequency is Drude's, unscreened. All electrons are taken to have one mean free path λ, which isn't calculated. Correlations that make electrons heavier are left out.", "These are the figures of the magnetic order that is given, and can change much with that order.", "The remaining notes are on the crystal's structure and ground state.", "r²SCAN can give a metal moments that are too large, or that the real one lacks, and can choose the wrong order."], "structure": {"cell": {"a": 5.892, "b": 14.638, "c": 5.892}, "sites": [["Sc", "4c", 0, 0.0785, 0.25], ["Sc", "4c", 0, 0.4196, 0.25], ["Sc", "8d", 0.25, 0.25, 0], ["Ga", "4c", 0, 0.6112, 0.25], ["Si", "4c", 0, 0.8866, 0.25], ["O", "4c", 0, 0.2526, 0.25]], "relaxed_in": "r²SCAN", "starting_structure": "a calculated one from the Alexandria database"}, "values": {"plasma_frequency_eV": 1.74, "rms_fermi_velocity_1e5_m_per_s": 1.9, "resistivity_times_mean_free_path_1e-16_ohm_m2": 38.2, "lowest_plasma_frequency_eV": 1.46, "highest_plasma_frequency_eV": 1.87, "resistivity_times_mean_free_path_along_best_axis_1e-16_ohm_m2": 31.4, "resistivity_times_mean_free_path_along_worst_axis_1e-16_ohm_m2": 59.4, "spin_polarisation_of_current_percent": 36}, "ground_state": {"method": "r²SCAN", "program": "dft", "energy_above_hull_meV_per_atom": 80, "magnetic_order": "ferromagnetic"}, "notes_on_the_results": {"notes": ["The plasma frequency is 1.87 eV along c, 1.86 along a and 1.46 along b, with a root mean square of 1.74.", "The resistivity times λ is 31.4 × 10⁻¹⁶ Ω m² along a, 33.5 along c and 59.4 along b, with a harmonic mean of 38.2.", "The mean plasma frequency is 1.43 eV for the majority spin and 0.99 eV for the minority spin, which add in squares. In these sums the two spins have 0.51 and 0.07 states per eV and atom, with root-mean-square velocities of 1.67 and 3.12 × 10⁵ m/s. With one relaxation time, the current's spin polarisation is 36%, in favour of the majority spin."]}, "run_times": {"this_property": ["r²SCAN single point with band energies, 11 runs (14 atoms, 420 k-points, spin-polarised): from 27 s (bands at 62 k-points) to 1.8 min (bands at 375 k-points) on 16 vCPUs, summing to 11 min.", "BoltzTraP2, band interpolation and Boltzmann transport, 5 runs (14 atoms, 15 bands): from 3 s (62 irreducible k-points) to 37 s (2,555 irreducible k-points) on 4 vCPUs (Intel Xeon), summing to 54 s.", "Together these used 3.0 vCPU-hours."]}}